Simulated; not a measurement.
{"formula": "RbMgPO4·6H2O", "space_group": "Pmn2_1", "property": "refractive index and optical absorption", "method": {"name": "r²SCAN+rVV10 by independent particles, moved to HSE06's gap, without excitons, local fields, phonons or spin–orbit coupling", "program": "dft", "known_error": "In our tests on 54 crystals with direct gaps over 1.2 eV, it missed the refractive index measured below the gap by 3% on average, while Abbe numbers were about a quarter too high, and absorption near the edge was often only half the measured."}, "notes": ["Local fields would lower the index and the absorption most for light polarised perpendicular to its layers. In our tests on four layered semiconductors, that index less the one within the layers was 0.2 to 0.6 too high, so a large birefringence may be half the real one, and a small one many times too small or of the wrong sign.", "The onsets share the error of HSE06's gap. In our tests on 19 crystals other than halides to which it gave over 6 eV, HSE06 missed the measured gap, mostly an edge of absorption, by 0.65 eV on average, and was usually too narrow.", "The remaining notes are on the crystal's structure and ground state.", "The gap in r²SCAN+rVV10 is typically 20 to 30% too narrow, by our tests."], "values": {"refractive_index_at_long_wavelengths": 1.5, "electronic_permittivity": 2.24, "refractive_index_at_589_nm": 1.51, "refractive_index_at_589_nm_by_polarisation": {"along a": 1.5, "along b": 1.51, "along c": 1.51}, "birefringence_at_long_wavelengths": 0.004, "birefringence_at_589_nm": 0.004, "abbe_number": 85, "onset_of_direct_absorption_at_1_per_μm_eV": 7.97, "onset_above_band_gap_eV": 1.28, "onset_of_direct_absorption_at_10_per_μm_eV": 8.42, "direct_absorption_at_589_nm_per_μm": 0, "efficiency_of_an_ideal_solar_cell_0.5_μm_thick_by_direct_absorption_percent": 0.0}, "structure": {"cell": {"a": 6.735, "b": 6.105, "c": 11.235}, "sites": [["Rb", "2a", 0, 0.1615, 0.0104], ["Mg", "2a", 0, 0.1063, 0.3579], ["H", "2a", 0, 0.6543, 0.3903], ["H", "2a", 0, 0.7641, 0.5201], ["H", "4b", 0.1188, 0.4864, 0.2376], ["H", "4b", 0.2032, 0.2897, 0.5456], ["H", "4b", 0.1762, 0.6922, 0.925], ["H", "4b", 0.1737, 0.9015, 0.7117], ["H", "4b", 0.2523, 0.8524, 0.2247], ["P", "2a", 0, 0.5194, 0.7218], ["O", "2a", 0, 0.421, 0.2774], ["O", "2a", 0, 0.5451, 0.8576], ["O", "2a", 0, 0.7483, 0.6616], ["O", "2a", 0, 0.7939, 0.4325], ["O", "4b", 0.1882, 0.3965, 0.6805], ["O", "4b", 0.2144, 0.0062, 0.2409], ["O", "4b", 0.2258, 0.2153, 0.4682]], "relaxed_in": "r²SCAN+rVV10", "starting_structure": "a measured one from the Crystallography Open Database"}, "ground_state": {"method": "r²SCAN+rVV10", "program": "dft", "energy_above_hull_meV_per_atom": 0, "magnetic_order": "none"}, "notes_on_the_results": {"notes": ["Every transition is moved up by 1.25 eV, which makes the least direct gap 6.72 eV, as in HSE06. The band gap in HSE06 is 6.68 eV, and without phonons nothing is absorbed between the two.", "The transition across r²SCAN+rVV10's least direct gap, at Γ, is forbidden or nearly so: its Kane energy 2|p|²/m is under 0.01 eV. The first transition at that point whose mean Kane energy is 1 eV or more lies 1.33 eV higher.", "Direct absorption that is under 1 per μm, but can still matter in a thick piece, begins at the least direct gap of 6.72 eV.", "Some polarisation reaches 1 per μm at 7.90 eV, and at 8.01 eV all of them do, a spread of 0.11 eV. By axis, it is first reached at 7.90 eV along a, 8.01 eV along b and 8.01 eV along c.", "Up to 14 eV, the mean ε₂, smoothed, has peaks of 1.9 at 11.7 eV and 1.9 at 12.7 eV."]}, "run_times": {"this_property": ["HSE06 single point with band energies (50 atoms, 18 k-points, bands at 8 k-points): 60 s on 16 vCPUs (AMD EPYC).", "r²SCAN+rVV10 single point with independent-particle optics, 2 runs (50 atoms, 36 k-points): 23 s (1 k-point for the optics, 80 empty bands) and 3.1 min (116 empty bands) on 16 vCPUs (AMD EPYC).", "Together these used 73 vCPU-minutes."]}}